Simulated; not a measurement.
{"formula": "La4Ni3O10", "space_group": "Cmce", "property": "sound speeds, the Debye temperature, and rough estimates of the thermal conductivity", "method": {"name": "Christoffel's equation for sound, starting from the crystal as relaxed in r²SCAN+U (U = 2.4 eV on Ni)", "program": "dft", "in_general": "The elastic constants, from strained cells in the ground state's own method, give the speeds and the Debye temperature. Cahill's model gives the conductivity of a glass, and Slack's formula a rough one for the crystal, with no scattering calculated and the anharmonicity guessed from Poisson's ratio. In our test on 51 measured crystals, with r²SCAN's elastic constants, Slack's was typically off by a factor of 2.6, either way. The ground state's own program gives the stresses. Our own scripts fit the elastic constants to them, and apply the published formulas."}, "structure": {"cell": {"a": 5.423, "b": 27.914, "c": 5.519}, "sites": [["La", "8f", 0, 0.0678, 0.4983], ["La", "8f", 0, 0.1989, 0.4891], ["Ni", "4a", 0, 0, 0], ["Ni", "8f", 0, 0.1388, 0.9979], ["O", "8e", 0.25, 0.0101, 0.25], ["O", "8e", 0.25, 0.1323, 0.25], ["O", "8e", 0.25, 0.3533, 0.25], ["O", "8f", 0, 0.0675, 0.9359], ["O", "8f", 0, 0.2165, 0.0443]], "relaxed_in": "r²SCAN+U (U = 2.4 eV on Ni)", "starting_structure": "a measured one from the Crystallography Open Database"}, "values": {"longitudinal_sound_speed_of_a_polycrystal_in_km/s": null, "shear_sound_speed_of_a_polycrystal_in_km/s": null, "Debye_mean_of_the_sound_speeds_in_km/s": null, "highest_sound_speed_in_any_direction_in_km/s": null, "lowest_sound_speed_in_any_direction_in_km/s": null, "acoustic_impedance_of_a_polycrystal_in_MRayl": null, "Debye_temperature_from_the_elastic_constants_in_K": null, "least_lattice_thermal_conductivity_at_300_K_by_Cahill's_model_in_W/(m_K)": null, "lattice_thermal_conductivity_at_300_K_by_Slack's_formula_in_W/(m_K)": null}, "notes_on_the_results": {"notes": ["Sound, from the elastic constants by the DFT code's r²SCAN+U: not settled. A strained cell lies 1.4 meV per atom lower than it would if its stress were linear in the strain, so the stresses give no reliable elastic constants. That can happen where a strain lets an open shell's orbitals or spins settle into another state, or where the crystal is near an instability."]}, "run_times": {"this_calculation": ["r²SCAN+U relaxation in a fixed cell for the elastic constants, 7 runs (34 atoms, 648 k-points, spin-polarised): from 12 min (6 steps) to 71 min (10 steps) on 32 vCPUs (AMD EPYC), summing to 5.1 h.", "r²SCAN+U single point for the elastic constants (34 atoms, 648 k-points, spin-polarised): 3.1 min on 32 vCPUs (AMD EPYC).", "Together these used 165 vCPU-hours."]}}